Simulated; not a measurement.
{"formula": "BaPa2Se5", "space_group": "I4/mcm", "property": "orbital make-up of the electronic states", "method": {"name": "r²SCAN+rVV10, with Löwdin's projections of the states", "program": "our DFT code", "known_error": "In our tests on 61 crystals, our DFT code and VASP agreed within 0.05 eV on a centre and 1 point on a share nine times in ten, but another choice of orbitals often changes a share by 10 to 60% of itself, and typically moves a centre by 0.1 eV, or by 0.3 for an early metal's d and 0.7 for a metal's p."}, "notes": ["Our DFT code projects the states on free atoms' orbitals, made orthogonal by Löwdin's method, and our own script averages over energy, so counts and shares are approximate.", "A shell's centre is the mean energy of the middle 80% of its filled states, over all its element's atoms, and its marks are the means around their 10% and 90% points. Its count includes its share of the bonds, so a formally empty shell has one too.", "Energies are from the Fermi level, and states are counted down to −12 eV, or −17 for Ba 5p, Pa 6d and Se 4p. A shell may have gaps between its marks, so its centre is a mean and needn't be a level. Weight in a distant band can pull a mark far out, and the centre too.", "In reality the 5f states of Pa are much changed by spin–orbit coupling and by correlation, which are left out, so their figures are only a rough guide.", "Densities of states are of both spins, and are converged to about 5%, except beside narrow peaks and in dips. Those at the Fermi level are averaged over about 0.1 eV, so beside a steep edge they take in its tail.", "The rest of the states lies in shells that aren't named, such as most elements' outer s, or in no orbital, as between the atoms. Most metals' empty p shells aren't projected on, so their neighbours' counts and shares take in part of that weight.", "The empty d shell of Ba is projected on for the shares, and not for the counts.", "The d shells of Ba and Pa are wide enough to take in part of the neighbours' states, so their weight in the filled states and at the Fermi level can be too high.", "These states are calculated without spin–orbit coupling, which would split Ba 5p and Se 4p.", "The remaining notes are on the crystal's structure and ground state.", "Few compounds of Pa have been made, so a missing competing phase is likelier than usual.", "A partly filled 5f shell has several states in r²SCAN, and a calculation can end in one that is up to 0.1 eV per atom above the lowest, with another gap and another ranking of the magnetic orders.", "r²SCAN puts the filled 5f levels of protactinium too high and the empty ones too low, which can close a gap, and then makes its magnetic order unreliable.", "r²SCAN+rVV10 can give a metal moments that are too large, or that the real one lacks, and can choose the wrong order."], "caution": "The crystal's structure or ground state is in some doubt; see the notes after the results.", "values": {"filled_shells": {"Ba 5p": {"electrons_per_atom": 6.0, "centre_eV": -13.93, "lower_mark_eV": -14.4, "upper_mark_eV": -13.0}, "Pa 6d": {"electrons_per_atom": 2.6, "centre_eV": null, "lower_mark_eV": null, "upper_mark_eV": -2.1}, "Pa 5f": {"electrons_per_atom": 1.7, "centre_eV": -1.69, "lower_mark_eV": -3.8, "upper_mark_eV": -0.2}, "Se 4p": {"electrons_per_atom": 4.5, "centre_eV": -3.47, "lower_mark_eV": -5.1, "upper_mark_eV": -1.9}}, "states_at_the_fermi_level_per_eV_per_atom": 0.42, "mean_states_per_eV_per_atom_in_ranges_from_the_fermi_level": {"−1.5 to 0 eV": 0.19, "−0.3 to 0 eV": 0.36, "0 to 0.3 eV": 0.81, "0 to 1.5 eV": 2.02}, "shares_at_the_fermi_level_percent": {"Pa 5f": 82, "Pa 6d": 9, "Se 4p": 5, "Ba 5d": 1, "the rest": 2}, "states_at_the_fermi_level_per_eV_per_atom_of_its_element": {"Ba 5d": 0.048, "Pa 6d": 0.15, "Pa 5f": 1.37, "Se 4p": 0.033}}, "structure": {"cell": {"a": 7.83, "c": 14}, "sites": [["Ba", "4a", 0, 0, 0.25], ["Pa", "8h", 0.1556, 0.6556, 0], ["Se", "4c", 0, 0, 0], ["Se", "16l", 0.1488, 0.6488, 0.3673]], "relaxed_in": "r²SCAN+rVV10", "starting_structure": "a calculated one from the Open Quantum Materials Database"}, "ground_state": {"method": "r²SCAN+rVV10", "program": "our DFT code", "energy_above_hull_meV_per_atom": 0, "magnetic_order": "ferromagnetic", "kind_of_order_is_decided_in_this_method": false}, "notes_on_the_results": {"notes": ["Part of Pa 6d lies far down, among the s bands, which pull its lower mark down to −13.5 eV, and can pull its centre too, which comes out at −5.20 eV, so neither is given as a value.", "Within 1.5 eV of the Fermi level the density of states, per eV and atom and averaged over about 0.1 eV, is highest (3.37) at +1.15 eV. It stays above half of that from +0.48 to +1.33 eV. Unaveraged, it is under 0.002, as in a gap or a very light band, from about −0.73 to −0.43 eV.", "The remaining notes are on the crystal's structure and ground state.", "The ground state's moments on protactinium are the spins alone, without the orbital moments that spin–orbit coupling brings. The real moments on protactinium, and their order, may be quite different, or they may vanish.", "The magnetic order is undecided, since the lowest states are too close to rank with confidence.", "Spin–orbit coupling takes the ground state's density of states at the Fermi level from 0.42 to 0.73 per eV per atom. So large a change may come from a sharp peak, and is then unreliable."]}, "run_times": {"this_property": ["Our DFT code, r²SCAN+rVV10 single point with density of states, 2 runs (16 atoms, 5×5×5 k-mesh, 10×10×10 k-mesh for the density of states, spin-polarised): 83 s to 4.0 min each on 16 vCPUs.", "Of these, the runs added for the analysis of the shells (methods run: r²SCAN+rVV10) used 22 vCPU-minutes.", "Of these, the runs added for the analysis of the Fermi level (methods run: r²SCAN+rVV10) used 63 vCPU-minutes.", "A calculation may also rest on runs that weren't added for it."]}}